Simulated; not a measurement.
{"formula": "Ni6InAl", "space_group": "P4/mmm", "property": "electric field gradients and quadrupole couplings", "method": {"name": "r²SCAN", "program": "our DFT code", "known_error": "In our tests on 74 crystals, none a known magnet or with a U, 83 quadrupole couplings lay typically 10% from the measured ones, but small ones can be far off, and in four salts with nearly degenerate d orbitals Fe's Mössbauer splittings were mostly 1.6 to 3 times too large."}, "notes": ["The gradients are for atoms at rest. Vzz is the tensor's principal value of largest size. A coupling is the size of eQVzz/h, for the isotope's tabulated quadrupole moment Q (Stone, IAEA, INDC(NDS)-0833, 2021). A site's number counts its element's sites in the structure's order.", "Spin–orbit coupling is left out, which can move the gradients at and beside In. In our tests it moved some heavy elements' by next to nothing, and Bi's in Bi₂Se₃ by over half.", "The gradients are those of the magnetic state, whose order, uneven filling of the orbitals or slight distortion can give a site a gradient or an asymmetry that the structure's symmetry forbids. Where it makes a site's atoms differ, the largest is given. An NQR line leaves out the hyperfine field of that order, which would split it.", "The remaining notes are on the crystal's structure and ground state.", "r²SCAN can give a metal moments that are too large, or that the real one lacks, and can choose the wrong order."], "caution": "Some of these results are doubtful; see the notes after them.", "structure": {"cell": {"a": 3.621, "c": 7.203}, "sites": [["Ni", "1a", 0, 0, 0], ["Ni", "1b", 0, 0, 0.5], ["Ni", "4i", 0, 0.5, 0.2657], ["In", "1c", 0.5, 0.5, 0], ["Al", "1d", 0.5, 0.5, 0.5]], "relaxed_in": "r²SCAN", "starting_structure": "a calculated one from the Alexandria database"}, "values": {"sites": {"Ni1": {"Vzz_1e21_V_per_m2": -1.21, "asymmetry": 0.0, "isotope": "61Ni", "quadrupole_coupling_size_MHz": 4.73, "highest_NQR_line_MHz": 2.36}, "Ni2": {"Vzz_1e21_V_per_m2": -1.05, "asymmetry": 0.0, "isotope": "61Ni", "quadrupole_coupling_size_MHz": 4.11, "highest_NQR_line_MHz": 2.05}, "Ni3": {"Vzz_1e21_V_per_m2": -1.33, "asymmetry": 0.13, "isotope": "61Ni", "quadrupole_coupling_size_MHz": 5.2, "highest_NQR_line_MHz": 2.61}, "In": {"Vzz_1e21_V_per_m2": 1.79, "asymmetry": 0.0, "isotope": "115In", "quadrupole_coupling_size_MHz": 33.5, "highest_NQR_line_MHz": 5.58}, "Al": {"Vzz_1e21_V_per_m2": -0.21, "asymmetry": 0.0, "Vzz_axis": "along c", "isotope": "27Al", "quadrupole_coupling_size_MHz": 0.755, "highest_NQR_line_MHz": 0.226}}}, "ground_state": {"method": "r²SCAN", "program": "our DFT code", "energy_above_hull_meV_per_atom": 41, "magnetic_order": "ferromagnetic"}, "notes_on_the_results": {"notes": ["By Löwdin's projections, Al's p orbital along the axis of Vzz holds 0.84 electrons, and the two across it 0.85 each on average. These counts move charge from anions to cations, so they compare only between sites with like neighbours, and to about 0.03 electron. In our tests an imbalance of under 0.2 electron followed the gradient poorly.", "The gradient at Ni1, Ni2 and Ni3 is less sure than the known error says. In our repeats of gradients over 0.3 × 10²¹ V/m² that passed our other checks, our DFT code's and VASP's sizes differed by over a quarter at 17 of 48 sites of Ni and 12 of 44 of Ir, against 4% of all others.", "At Ni1, Ni2, Ni3 and In, a coarser mesh of k-points may change the gradient by up to a quarter, or by 0.04 × 10²¹ V/m² where it is small."]}, "run_times": {"this_property": ["Our DFT code, r²SCAN single point with electric field gradients, 2 runs (8 atoms, spin-polarised): 28 s (1,960 k-points) and 48 s (4,096 k-points) on 16 vCPUs (AMD EPYC).", "Our DFT code, r²SCAN single point (8 atoms, 968 k-points, spin-polarised): 61 s on 4 vCPUs (AMD EPYC).", "Together these used 24 vCPU-minutes."]}}